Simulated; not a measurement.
{"series": "Al(CH3)2BrCl* → Al(CH3)BrCl* + CH3*, on the clean faces of conductors", "what_changes": "the face", "about": "These values are gathered from the members' own records, and the series may have further members that aren't given here. A pair of members is compared in the methods that have both. The methods disagree on it if two put it in opposite orders, each by more than any stated margin, and it's otherwise too close to tell if one is within that margin. Signs are counted likewise. A percentage is null where the mean size is within the margin. Agreement between methods doesn't show that they're right.", "quantities": [{"quantity": "the reaction's energy, in eV", "methods_and_checks": ["Plane-wave PAW DFT. rev-vdW-DF2 made the structures and vibrations, from starts that learned potentials proposed, and r²SCAN+rVV10, optB88-vdW and RPBE are single points on those structures. optB88-vdW is close kin to rev-vdW-DF2, so their agreement shows little, and RPBE has no dispersion, so it binds large fragments too weakly. A star marks what is adsorbed. Each fragment is alone in its cell on a clean face, where a film that grows is crowded and rough. Energies are electronic, with no zero-point energy unless they say so. Against 9 binding energies of H, O and small molecules on Ru, Rh and Ir, derived from measurements, the mean absolute error was 0.33 eV (29% of the mean size) in rev-vdW-DF2, 0.49 (43%) in r²SCAN+rVV10, 0.33 (29%) in optB88-vdW and 0.29 (25%) in RPBE. In rev-vdW-DF2, all of them were too strong. RPBE's error is mostly that of NH₃ and two alkanes, which it binds too weakly or not at all. In rev-vdW-DF2, 7 differences between them of over 0.2 eV (0.61 on average) were 25% off, and 100% had the right sign. So rev-vdW-DF2 missed our pass mark (0.2 eV and 25%, with differences under 50% off and 85% right in sign). Trends between faces are barely tested. No measured case had a halogen, a precursor or a large ligand, or was on Mo or a compound. In all 26 whole reactions that were checked against tabulated enthalpies (of metal halides, carbonyls and RuO₄), all four methods put the way from the gaseous precursor to the film too far uphill, by a mean 1.6 to 1.9 eV a molecule (47% to 57% of the mean size). Their spread doesn't show this error, and how it's shared among the steps is unknown."], "members": [{"member": "Al₃Sc(111)", "rev-vdW-DF2": -0.36, "r²SCAN+rVV10": -0.44, "optB88-vdW": -0.27, "RPBE": -0.15}, {"member": "Al₃Ta(110)", "rev-vdW-DF2": -0.43, "r²SCAN+rVV10": -0.48, "optB88-vdW": -0.33, "RPBE": -0.28}, {"member": "Al₃Ti(110)", "rev-vdW-DF2": -0.32, "r²SCAN+rVV10": -0.37, "optB88-vdW": -0.22, "RPBE": -0.19}, {"member": "D0₂₃-ZrAl₃(110)", "rev-vdW-DF2": -0.47, "r²SCAN+rVV10": -0.49, "optB88-vdW": -0.37, "RPBE": -0.31}, {"member": "γ-TiAl(110)", "rev-vdW-DF2": -0.21, "r²SCAN+rVV10": -0.26, "optB88-vdW": -0.12, "RPBE": -0.09}], "agreement": {"margin": 0.05, "all methods but RPBE": {"on_each_member's_sign": {"agree": 5, "disagree": 0}, "on_each_pair's_order": {"agree": 6, "disagree": 0, "too_close_to_tell": 4}}, "all methods": {"on_each_member's_sign": {"agree": 5, "disagree": 0}, "on_each_pair's_order": {"agree": 6, "disagree": 0, "too_close_to_tell": 4}}, "r²SCAN+rVV10 against rev-vdW-DF2": {"on_each_member's_sign": {"agree": 5, "disagree": 0}, "on_each_pair's_order": {"agree": 6, "disagree": 0, "too_close_to_tell": 4}, "mean_difference": -0.05, "mean_absolute_difference_as_percent_of_the_mean_size": 14.0, "mean_absolute_difference_in_changes_between_members_as_percent_of_their_mean_size": 19.0}, "optB88-vdW against rev-vdW-DF2": {"on_each_member's_sign": {"agree": 5, "disagree": 0}, "on_each_pair's_order": {"agree": 8, "disagree": 0, "too_close_to_tell": 2}, "mean_difference": 0.096, "mean_absolute_difference_as_percent_of_the_mean_size": 26.8, "mean_absolute_difference_in_changes_between_members_as_percent_of_their_mean_size": 4.8}, "RPBE against rev-vdW-DF2": {"on_each_member's_sign": {"agree": 5, "disagree": 0}, "on_each_pair's_order": {"agree": 8, "disagree": 0, "too_close_to_tell": 2}, "mean_difference": 0.154, "mean_absolute_difference_as_percent_of_the_mean_size": 43.0, "mean_absolute_difference_in_changes_between_members_as_percent_of_their_mean_size": 33.3}}}, {"quantity": "the barrier, as the rise from the reactants to the highest of them, the top and the products, in eV", "methods_and_checks": ["Plane-wave PAW DFT. rev-vdW-DF2 made the structures and vibrations, from starts that learned potentials proposed, and r²SCAN+rVV10, optB88-vdW and RPBE are single points on those structures. optB88-vdW is close kin to rev-vdW-DF2, so their agreement shows little, and RPBE has no dispersion, so it binds large fragments too weakly. A star marks what is adsorbed. Each fragment is alone in its cell on a clean face, where a film that grows is crowded and rough. Energies are electronic, with no zero-point energy unless they say so. Against 15 barriers of small molecules on Ru, Rh, Ir and NiAl, derived from measurements (three are those of functionals that match molecular beams, one of them RPBE), the mean absolute error was 0.41 eV (46% of the mean size) in rev-vdW-DF2, 0.50 (55%) in r²SCAN+rVV10, 0.35 (39%) in optB88-vdW and 0.16 (18%) in RPBE. On average rev-vdW-DF2 put the 7 from the gas 0.56 eV (77%) too low, the 5 splittings on the surface 0.29 eV (31%) too low and the 3 recombinations 0.28 eV (22%) too high. In rev-vdW-DF2, 29 differences between them of over 0.2 eV (0.87 on average) were 58% off, and 86% had the right sign. So rev-vdW-DF2 missed our pass mark (0.2 eV and 25%, with differences under 50% off and 85% right in sign). RPBE met it. Trends between faces are barely tested. No measured case had a halogen, a precursor or a large ligand, or was on Mo or a silicide. In all 26 whole reactions that were checked against tabulated enthalpies (of metal halides, carbonyls and RuO₄), all four methods put the way from the gaseous precursor to the film too far uphill, by a mean 1.6 to 1.9 eV a molecule (47% to 57% of the mean size). Their spread doesn't show this error, and how it's shared among the steps is unknown."], "members": [{"member": "Al₃Sc(111)", "note": "On the lowest proposed path DFT couldn't converge this step's saddle, so the barrier is only an estimate, which may be too high or too low.", "r²SCAN+rVV10": 0.62, "optB88-vdW": 0.61, "RPBE": 0.69}, {"member": "Al₃Ta(110)", "note": "On the lowest proposed path DFT couldn't converge this step's saddle, so the barrier is only an estimate, which may be too high or too low.", "rev-vdW-DF2": 0.9, "r²SCAN+rVV10": 0.98, "optB88-vdW": 0.98, "RPBE": 1.13}, {"member": "Al₃Ti(110)", "rev-vdW-DF2": 0.89, "r²SCAN+rVV10": 0.91, "optB88-vdW": 0.97, "RPBE": 1.13}, {"member": "D0₂₃-ZrAl₃(110)", "r²SCAN+rVV10": 1.17, "optB88-vdW": 1.13, "RPBE": 1.27}, {"member": "γ-TiAl(110)", "r²SCAN+rVV10": 1.16, "RPBE": 1.03}]}]}